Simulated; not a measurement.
{"formula": "Ga2TeSeS", "space_group": "Cc", "property": "phonon spectrum", "method": {"name": "harmonic phonons by finite displacements in r²SCAN+rVV10", "program": "The DFT code for the forces and phonopy 4.13 for the dynamical matrices, with our own scripts for the force constants, their interpolation and the sums", "known_error": "In our tests of r²SCAN on insulators without moments, the highest optical frequency at Γ, without any longitudinal shift, was typically 1.3% from the measured one (91 crystals) and the entropy at 298 K 1.2% (62), with nine in ten within about 6 and 4%, but one soft polar mode was 30% too low. Those tests had phonopy's usual interpolation, and not this one, which hasn't been tested against measurement. It's least sure for the softest sound waves, which it can make too stiff or too soft, and so for the displacements, above all in layers, chains or molecules."}, "notes": ["The force constants are from frozen waves at 6 distinct wavevectors, on a superlattice that is at least 13 Å across.", "The LO–TO splitting is from Born charges and ε∞ found by perturbation theory with r²SCAN.", "The optical frequencies at Γ are without the shift of the longitudinal modes.", "The sums over the modes are given whether or not the crystal survives to each temperature, and leave out anharmonicity and thermal expansion.", "An instability between the calculated wavevectors could be missed, as could a weak one to a uniform strain.", "The Debye temperature is that of a Debye spectrum with the same mean frequency, and can lie far from the usual one, which rests on the sound waves.", "Wavevectors q are in the reciprocal axes of the conventional cell.", "The values leave out spin–orbit coupling.", "The remaining notes are on the crystal's structure and ground state.", "The gap in r²SCAN+rVV10 is typically 20 to 30% too narrow, by our tests."], "values": {"has_imaginary_modes": false, "highest_frequency_cm-1": 357, "optical_frequencies_at_gamma_cm-1": [47, 51, 61, 68, 74, 83, 93, 95, 107, 116, 137, 159, 180, 187, 187, 192, 206, 228, 253, 266, 272, 275, 283, 297, 312, 327, 328], "highest_longitudinal_frequency_at_gamma_cm-1": 357, "frequencies_at_zone_boundary_cm-1": {"q = (1/2, 1/2, 0)": [36, 47, 51, 55, 62, 66, 74, 75, 79, 86, 96, 102, 108, 129, 167, 179, 185, 190, 197, 201, 230, 252, 267, 275, 280, 288, 299, 317, 326, 343], "q = (1, 0, 0)": [36, 41, 53, 63, 64, 67, 79, 82, 88, 90, 92, 106, 115, 127, 171, 179, 180, 185, 190, 196, 227, 249, 269, 272, 278, 285, 298, 324, 327, 352], "q = (1/2, 1/2, 1/2)": [39, 50, 55, 60, 66, 67, 69, 81, 86, 92, 97, 110, 115, 119, 168, 176, 184, 187, 197, 199, 232, 238, 268, 276, 282, 283, 310, 319, 329, 337], "q = (1, 0, 1/2)": [41, 41, 52, 52, 65, 65, 76, 76, 85, 85, 101, 101, 115, 115, 176, 176, 189, 189, 197, 197, 236, 236, 266, 266, 281, 281, 317, 317, 338, 338], "q = (0, 0, 1/2)": [41, 41, 45, 45, 61, 61, 86, 86, 93, 93, 106, 106, 126, 126, 161, 161, 187, 187, 199, 199, 231, 231, 274, 274, 279, 279, 312, 312, 336, 336]}, "dispersion_cm-1": {"(ζ, 0, 0)": {"ζ = 0": [0, 0, 0, 47, 51, 61, 68, 74, 83, 93, 95, 107, 117, 137, 159, 180, 187, 190, 193, 206, 229, 253, 266, 272, 275, 284, 298, 312, 327, 357], "ζ = 1/2*": [31, 35, 44, 54, 61, 62, 68, 80, 83, 88, 98, 106, 114, 132, 165, 180, 185, 186, 192, 201, 229, 251, 267, 273, 275, 285, 299, 318, 327, 354], "ζ = 1": [36, 41, 53, 63, 64, 67, 79, 82, 88, 90, 92, 106, 115, 127, 171, 179, 180, 185, 190, 196, 227, 249, 269, 272, 278, 285, 298, 324, 327, 352]}, "(0, ζ, 0)": {"ζ = 0": [0, 0, 0, 47, 51, 61, 71, 74, 83, 93, 95, 107, 116, 140, 159, 180, 187, 192, 201, 206, 228, 253, 268, 272, 283, 295, 297, 312, 328, 330], "ζ = 1/2*": [42, 45, 51, 57, 63, 64, 68, 73, 81, 88, 93, 97, 114, 132, 170, 179, 185, 189, 195, 201, 229, 251, 268, 274, 285, 289, 297, 318, 326, 339], "ζ = 1": [36, 41, 53, 63, 64, 67, 79, 82, 88, 90, 92, 106, 115, 127, 171, 179, 180, 185, 190, 196, 227, 249, 269, 272, 278, 285, 298, 324, 327, 352]}, "(0, 0, ζ)": {"ζ = 0": [0, 0, 0, 48, 51, 63, 68, 74, 83, 93, 95, 107, 116, 137, 160, 180, 187, 190, 199, 206, 228, 253, 266, 274, 275, 285, 310, 312, 327, 342], "ζ = 1/4*": [25, 26, 46, 49, 53, 65, 70, 77, 88, 95, 99, 108, 118, 133, 159, 174, 186, 189, 198, 203, 227, 243, 271, 274, 275, 283, 312, 312, 331, 340], "ζ = 1/2": [41, 41, 45, 45, 61, 61, 86, 86, 93, 93, 106, 106, 126, 126, 161, 161, 187, 187, 199, 199, 231, 231, 274, 274, 279, 279, 312, 312, 336, 336]}}, "density_of_states": {"bin_width_cm-1": 20, "percent_of_modes": [0, 3, 11, 12, 11, 7, 3, 0, 6, 12, 2, 4, 2, 9, 5, 5, 6, 2]}, "mean_frequency_cm-1": 169, "mean_frequency_by_element_cm-1": {"Ga": 172, "Te": 115, "Se": 136, "S": 250}, "debye_temperature_of_the_mean_frequency_K": 324, "widest_gap_cm-1": 21, "branch_groups": [{"branches": 14, "range_cm-1": [0, 140], "kinetic_energy_percent": {"Ga": 38, "Te": 28, "Se": 27}}, {"branches": 6, "range_cm-1": [159, 206], "kinetic_energy_percent": {"Ga": 47, "Te": 33, "S": 11}}, {"branches": 2, "range_cm-1": [227, 253], "kinetic_energy_percent": {"Ga": 45, "S": 38, "Se": 12}}, {"branches": 8, "range_cm-1": [265, 357], "kinetic_energy_percent": {"S": 44, "Ga": 38, "Se": 18}}], "zero_point_energy_meV_per_atom": 31.4, "vibrational_free_energy_meV_per_atom": {"50 K": 30, "100 K": 25, "200 K": 4, "298 K": -29, "600 K": -170, "1000 K": -417}, "vibrational_entropy_J_per_K_mol_atoms": {"50 K": 5.6, "100 K": 13.9, "200 K": 27.0, "298 K": 36.0, "600 K": 52.8, "1000 K": 65.4}, "isochoric_heat_capacity_J_per_K_mol_atoms": {"50 K": 8.7, "100 K": 15.7, "200 K": 21.5, "298 K": 23.2, "600 K": 24.5, "1000 K": 24.8}, "isochoric_specific_heat_at_298_K_J_per_g_K": 0.307, "mean_on_site_force_constant_N_per_m": {"Ga": 154, "Te": 128, "Se": 126, "S": 134}, "rms_displacement_along_one_axis_at_298_K_Å": {"Ga": 0.11, "Te": 0.106, "Se": 0.136, "S": 0.107}, "rms_displacement_along_one_axis_at_0_K_Å": {"Ga": 0.045, "Te": 0.04, "Se": 0.051, "S": 0.053}, "rms_displacement_by_axis_at_298_K_Å": {"Ga": {"a": 0.111, "b": 0.114, "c": 0.106}, "Te": {"a": 0.112, "b": 0.108, "c": 0.1}, "Se": {"a": 0.14, "b": 0.129, "c": 0.167}, "S": {"a": 0.102, "b": 0.12, "c": 0.097}}}, "structure": {"cell": {"a": 11.679, "b": 7.116, "c": 7.424, "beta": 120.84}, "sites": [["Ga", "4a", 0, 0.0506, 0], ["Ga", "4a", 0.1727, 0.393, 0.5125], ["Te", "4a", 0.0193, 0.4083, 0.106], ["Se", "4a", 0.2068, 0.1002, 0.6764], ["S", "4a", 0.3682, 0.4356, 0.133]], "relaxed_in": "r²SCAN+rVV10", "starting_structure": "a calculated one from the Open Quantum Materials Database"}, "ground_state": {"method": "r²SCAN+rVV10", "program": "dft", "energy_above_hull_meV_per_atom": 45, "magnetic_order": "none"}, "notes_on_the_results": {"notes": ["For the interpolation, each force constant, apart from the dipoles' part, which is summed by Ewald's method, is shared among its pair's periodic images, with weights that fall as the seventh power of their distance, and the shares are then adjusted to meet Born and Huang's conditions of rotational invariance and zero stress. That leaves the modes at the superlattice's own wavevectors as they were calculated.", "The zone's boundary is listed only where a wave doubles the cell. The softest mode there has 38% of its kinetic energy on Ga, 31% on Te and 21% on Se.", "The dispersion's lines are in the reciprocal axes of the conventional cell, and run from Γ up to the wave that doubles the primitive cell. A point with * is interpolated, which is least sure for the lowest branches, and can make a real mode imaginary, or an imaginary one real. At ζ = 0 the longitudinal modes have their shift for that direction."]}, "run_times": {"this_property": ["r²SCAN+rVV10 single point (10 atoms, 128 k-points): 46 s on 4 vCPUs (Intel Xeon).", "r²SCAN+rVV10 single point, 137 runs: from 11 s (10 atoms, 128 k-points) to 69 s (20 atoms, 64 k-points) on 16 vCPUs (Intel Xeon), summing to 77 min.", "r²SCAN DFPT permittivity and Born charges with their ground state (10 atoms, 60 k-points, further k-points of its own for the field's response): 50 s on 16 vCPUs (Intel Xeon).", "phonopy, phonon spectrum and thermal properties from given force constants (10 atoms): 4 s on 4 vCPUs (AMD EPYC).", "phonopy, phonon spectrum and thermal properties from given force constants (10 atoms): 13 s on 1 vCPU (Intel Xeon).", "phonopy, phonon density of states from given force constants (10 atoms): 4 s on 1 vCPU (Intel Xeon).", "phonopy, phonon dispersion from given force constants (10 atoms): 1 s on 1 vCPU (Intel Xeon).", "Together these used 21 vCPU-hours."]}}